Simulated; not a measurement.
{"formula": "Ag2Au5Zn", "space_group": "I4/mmm", "property": "Bader charges", "method": {"name": "r²SCAN, with Bader's analysis of the density", "program": "our DFT code", "known_error": "In our tests on over 100 crystals, our DFT code's and VASP's mean charges of an element differed by 0.01 e in the median, and by about 0.3 e at most, in perchlorates, where our DFT code's match a calculation with all the electrons."}, "notes": ["A Bader charge is not an oxidation state: in a salt it's usually smaller, and in an alloy it also counts how the atoms share the space.", "Our own script averages the atoms' charges, and gives any maximum of the density on a bond between two like atoms of a non-metal or metalloid to those atoms.", "Electrons between the atoms, as in an electride, count as an atom's unless the density has a maximum there.", "The values leave out spin–orbit coupling."], "structure": {"cell": {"a": 4.059, "c": 16.525}, "sites": [["Ag", "4e", 0, 0, 0.2482], ["Au", "2a", 0, 0, 0], ["Au", "8g", 0, 0.5, 0.122], ["Zn", "2b", 0, 0, 0.5]], "relaxed_in": "r²SCAN", "starting_structure": "a calculated one from the Alexandria database"}, "values": {"mean_charges_e": {"Ag": 0.2, "Au": -0.22, "Zn": 0.71}, "mean_basin_volumes_Å3": {"Ag": 15.8, "Au": 18.6, "Zn": 11.5}}, "ground_state": {"method": "r²SCAN", "program": "our DFT code", "energy_above_hull_meV_per_atom": 11, "magnetic_order": "none"}, "run_times": {"this_property": ["Our DFT code, r²SCAN single point with Bader charges (8 atoms, 675 k-points): 22 s on 4 vCPUs (AMD EPYC)."]}}